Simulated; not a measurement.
{"formula": "LaIr2SnAs", "space_group": "P4/nmm", "property": "Bader charges", "method": {"name": "r²SCAN, with Bader's analysis of the density", "program": "our DFT code", "known_error": "In our tests on over 100 crystals, our DFT code's and VASP's mean charges of an element differed by 0.01 e in the median, and by about 0.3 e at most, in perchlorates, where our DFT code's match a calculation with all the electrons."}, "notes": ["Sites are numbered by element in the order of the structure's list, and are given only where an element's atoms differ by 0.05 e or more.", "A Bader charge is not an oxidation state: in a salt it's usually smaller, and in an alloy it also counts how the atoms share the space.", "Our own script averages the atoms' charges, and gives any maximum of the density on a bond between two like atoms of a non-metal or metalloid to those atoms.", "Electrons between the atoms, as in an electride, count as an atom's unless the density has a maximum there.", "The values leave out spin–orbit coupling."], "values": {"mean_charges_e": {"La": 1.65, "Ir": -1.0, "Sn": 0.47, "As": -0.13}, "charges_of_unlike_sites_e": {"Ir1": -1.04, "Ir2": -0.95}, "mean_basin_volumes_Å3": {"La": 21.3, "Ir": 22.8, "Sn": 18.9, "As": 16.6}}, "structure": {"origin_choice": 2, "cell": {"a": 4.488, "c": 10.171}, "sites": [["La", "2c", 0.25, 0.25, 0.2684], ["Ir", "2a", 0.75, 0.25, 0], ["Ir", "2c", 0.25, 0.25, 0.6016], ["Sn", "2c", 0.25, 0.25, 0.8622], ["As", "2b", 0.75, 0.25, 0.5]], "relaxed_in": "r²SCAN", "starting_structure": "a calculated one from the Open Quantum Materials Database"}, "ground_state": {"method": "r²SCAN", "program": "our DFT code", "energy_above_hull_meV_per_atom": 21, "magnetic_order": "none"}, "run_times": {"this_property": ["Our DFT code, r²SCAN single point with Bader charges (10 atoms, 432 k-points): 37 s on 4 vCPUs (AMD EPYC)."]}}